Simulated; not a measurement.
{"fragment": "CCHCHC(C)CC", "formula": "C7H2", "face": "Ir(211)", "about": "Part of a network of reactions for the thermal atomic layer deposition of Ir on itself. The slab was cut from the crystal at rev-vdW-DF2's lattice (a = 3.859 Å), and is 8.5 Å thick, with its lowest 50% of atoms held. It has (111) terraces three atoms wide, between (100) steps. In rev-vdW-DF2's tests of this slab with Cl, CO and an adatom, a finer k-mesh than the energies' moved an energy of adsorption by up to 0.008 eV (0.4%), a wider cell (where the site was the same) by 0.009 eV (0.5%), and more held layers by 0.02 eV (1.2%), where the percentages are of those energies' mean size.", "method": "Plane-wave PAW DFT. rev-vdW-DF2 made the structures and vibrations, from starts that learned potentials proposed, and r²SCAN+rVV10, optB88-vdW and RPBE are single points on those structures. optB88-vdW is close kin to rev-vdW-DF2, so their agreement shows little, and RPBE has no dispersion, so it binds large fragments too weakly. A star marks what is adsorbed. Each fragment is alone in its cell on a clean face, where a film that grows is crowded and rough. Energies are electronic, with no zero-point energy unless they say so. The slab is Ir72, with its lowest 36 atoms held, in a cell of 1.09 nm² by 25 Å, with a dipole correction. Its k-mesh is 2×2 shifted for structures and 3×3 shifted for energies, which are extrapolated from a Gaussian smearing of 0.2 eV. Each energy had a search for lower electronic states. rev-vdW-DF2's also tested for a magnet, and the other methods have spin only where it found one. Free molecules and solids were relaxed in rev-vdW-DF2 too, in cells and meshes of their own, and each method has one cutoff for them and the slab. Atoms count as bonded within 1.22 times the sum of their covalent radii plus 0.1 Å, and hollows of different stacking aren't told apart. Wavenumbers are with the slab held still, so by the reduced mass the stretch of a bond to one of its atoms is too low, by up to about half where that atom is much the lighter.", "search": "The learned potential PET-MAD relaxed 112 starts, which were made by docking it at random sites. It then tried 96 changes to the lowest. Another learned potential relaxed 144 more starts. DFT relaxed 2 of the proposed structures.", "known_errors": ["Against 9 binding energies of H, O and small molecules on Ru, Rh and Ir, derived from measurements, the mean absolute error was 0.33 eV (29% of the mean size) in rev-vdW-DF2, 0.49 (43%) in r²SCAN+rVV10, 0.33 (29%) in optB88-vdW and 0.29 (25%) in RPBE. In rev-vdW-DF2, all of them were too strong. RPBE's error is mostly that of NH₃ and two alkanes, which it binds too weakly or not at all. In rev-vdW-DF2, 7 differences between them of over 0.2 eV (0.61 on average) were 25% off, and 100% had the right sign. So rev-vdW-DF2 missed our pass mark (0.2 eV and 25%, with differences under 50% off and 85% right in sign). Trends between faces are barely tested. No measured case had a halogen, a precursor or a large ligand, or was on Mo or a compound.", "A random 75 early fragments were searched again, about three times as hard and from another seed. In rev-vdW-DF2 that found a state over 0.1 eV lower (3% of a mean formation energy) in 6 of them, by at most 0.8 eV. The larger ones among them had had about 50 to 65 starts on PET-MAD, where later ones have 112."], "first_starts_that_became_something_else_on_PET-MAD": {"cyclo[C(C)C(C)CCHCH]*": 5, "cyclo[C(CC)CCCHCH]*": 3, "CCHCHCCCC*": 3, "CHCCHC(C)CC*": 2, "others": 6}, "formation_energy_eV": {"reaction": "7 CH4(g) → CCHCHC(C)CC* + 13 H2(g)", "rev-vdW-DF2": 7.93, "r²SCAN+rVV10": 8.77, "optB88-vdW": 8.08, "RPBE": 10.08, "range": "2.15 eV, 25% of their mean size (0.84 eV without RPBE)", "signs": "agree"}, "in_rev-vdW-DF2": {"bonded": "C to 2 Ir; C to 1 Ir; C to 3 Ir (×2)", "bonds_to_the_slab_Å": {"C1–Ir(s)": [1.89, 2.14], "C2–Ir(s)": [2.08], "C4–Ir(s)": [2.02, 2.03, 2.04], "C9–Ir(s)": [2.03, 2.04, 2.08]}, "own_bonds_Å": {"C1–C2": 1.34, "C2–C3": 1.42, "C3–C4": 1.44, "C3–C5": 1.42, "C5–H6": 1.09, "C5–C7": 1.39, "C7–H8": 1.09, "C7–C9": 1.43}, "bader_charge_e": -1.0, "bader_charges_e": {"C1": -0.31, "C2": -0.16, "C3": 0.06, "C4": -0.35, "C5": 0.02, "H6": 0.06, "C7": 0.01, "H8": 0.06, "C9": -0.4}, "work_function_eV": {"clean": 5.53, "with_it": 5.04}, "d_band_centre_of_the_bonded_atoms_when_clean_eV": -2.05, "largest_move_of_a_slab_atom_Å": 0.19, "wavenumbers_cm-1": "127 235 262 317 344 365 381 417 434 482 516 562 602 619 712 755 886 940 1089 1145 1166 1252 1379 1406 1491 3053 3086", "poses_and_their_eV_above_it_on_the_structures_mesh": [["C to 2 Ir; C to 1 Ir; C to 3 Ir (×2)", 0.0], ["C to 4 Ir (×2); C to 2 Ir; C to 1 Ir; C to 3 Ir", 0.49]], "structure_Å": "C1 0.00 0.00 1.36; C2 1.33 -0.05 1.56; C3 2.34 0.96 1.60; C4 2.93 1.10 0.29; C5 2.58 1.91 2.62; H6 2.32 1.65 3.64; C7 3.15 3.16 2.38; H8 3.43 3.78 3.24; C9 3.34 3.73 1.09; Ir(s) 0.91 -1.50 0.13; Ir(s) -1.39 0.29 0.12; Ir(s) 2.22 0.25 -1.40; Ir(s) 2.57 2.87 -0.64; Ir(s) 4.74 1.08 -0.62; Ir(s) 2.87 5.42 0.08; Ir(s) 5.11 3.69 0.08"}, "run_times": ["a search for a fragment's poses with the learned potential PET-MAD (81 atoms): 1,207 s on 16 vCPUs (Intel Xeon).", "relaxations with a learned potential, and not DFT (81 atoms): 18 s on one shared H100.", "rev-vdW-DF2 relaxation of a slab, 3 runs (72 to 81 atoms): 37 to 181 s each on 16 vCPUs (AMD EPYC, Intel Xeon).", "rev-vdW-DF2 single point on a slab, with a search for lower electronic states, 3 runs (72 to 81 atoms): 23 to 458 s each on 16 vCPUs (AMD EPYC, Intel Xeon).", "r²SCAN+rVV10 single point on a slab, with a search for lower electronic states, 2 runs (72 to 81 atoms): 120 to 301 s each on 16 vCPUs (AMD EPYC).", "optB88-vdW single point on a slab, with a search for lower electronic states, 2 runs (72 to 81 atoms): 48 to 57 s each on 16 vCPUs (AMD EPYC).", "RPBE single point on a slab, with a search for lower electronic states, 2 runs (72 to 81 atoms): 37 to 51 s each on 16 vCPUs (AMD EPYC).", "rev-vdW-DF2 force constants of an adsorbate by finite differences in the DFT code, 2 runs (81 atoms): 424 to 624 s each on 16 vCPUs (AMD EPYC)."]}